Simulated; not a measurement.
{"formula": "MgMn6Nb4O18", "space_group": "P3", "property": "relaxed structure and formation energy", "method": {"name": "r²SCAN+U (U = 1.7 eV on Mn)", "program": "dft", "known_error": "On oxides and halides with a U in our tests, it missed measured formation enthalpies by 0.03 eV per atom and volumes by 1% on average. Its competing phases and elements may have used any of our builds. Put on one zero, their energies agreed within 0.13 meV per atom in nine of ten, but about one magnetic run in fifty ended in another state."}, "notes": ["A learned potential took the relaxation's first steps, and DFT finished it. No distortion of lower symmetry was looked for, except any that an order of spins or orbitals brings, so the crystal may be unstable against one.", "The hull is built from a list of measured and predicted phases of these elements, in the same method. Most of those were relaxed by a learned potential and then loosely by DFT, which in a few left the potential's cell as it was.", "The energies of the metals with a U, and of O₂, F₂ and Cl₂, each have a shift that is fitted to measured formation enthalpies.", "A label such as Mn1 counts that element's sites, in the structure's order.", "The formation energy is relative to hcp Mg, Mn's fitted energy, bcc Nb and O₂'s fitted energy.", "In our tests on oxides of divalent Mn or Ni, the gap in r²SCAN with a U was mostly too narrow, by up to 1.8 eV.", "r²SCAN+U can choose the wrong magnetic order, or give one to a crystal that really has none."], "caution": "Some of these results are doubtful; see the notes after them.", "values": {"formation_energy_eV_per_atom": -2.556, "energy_above_hull_meV_per_atom": 71, "band_gap_eV": 0.47, "gap_is_direct": false, "least_direct_gap_eV": 0.59, "density_g_per_cm3": 4.94, "volume_Å3_per_atom": 11.75, "magnetic_order": "ferrimagnetic", "kind_of_order_is_decided_in_this_method": false, "net_moment_μB_per_formula_unit": 2.0, "dimensions_of_bonding": 3, "is_polar": true, "nearest_neighbours_Å": {"Nb–O": 1.84, "Mn–O": 1.86, "Mg–O": 2.01}, "neighbours": {"Mg": "6 O (3 at 2.01 and 3 at 2.21 Å) [MgO₆ octahedron, angles 79 to 104°]", "Mn1, Mn2, Mn3, Mn5 and Mn6": "6 O at 2.08 to 2.30 Å [MnO₆ octahedron, uneven bonds, angles 72 to 106°]", "Mn4": "6 O (3 at 1.86 and 3 at 2.04 Å) [MnO₆ octahedron, uneven bonds, angles 79 to 99°]", "Nb1 and Nb2": "6 O at 1.92 to 2.07 Å [NbO₆ octahedron, angles 77 to 103°]", "Nb3": "6 O (3 at 1.84 and 3 at 2.28 Å) [NbO₆ octahedron, uneven bonds, angles 70 to 100°]", "Nb4": "6 O (3 at 1.88 and 3 at 2.19 Å) [NbO₆ octahedron, uneven bonds, angles 72 to 104°]", "O1 and O2": "1 Nb at 1.88 to 1.97 Å and 3 Mn at 2.04 to 2.30 Å", "O3": "1 Nb at 1.92 Å, 2 Mn at 2.08 and 2.20 Å and 1 Mg at 2.21 Å", "O4": "1 Nb at 1.84 Å and 2 Mn at 2.08 and 2.14 Å", "O5": "1 Mg at 2.01 Å, 2 Nb at 2.07 and 2.19 Å and 1 Mn at 2.09 Å", "O6": "1 Mn at 1.86 Å and 2 Nb at 2.03 and 2.28 Å"}, "shortest_distances_of_other_pairs_Å": {"Mg–Mn": 3.0, "Mn–Mn": 3.01, "Nb–Nb": 3.04, "Mn–Nb": 3.05, "Mg–Nb": 3.08}, "lowest_mixture_of_other_formulas": [{"formula": "MnNb2O6", "space_group": "Pbcn", "share_of_atoms": 0.414, "formation_energy_eV_per_atom": -2.861, "structure_is_from": "the Materials Project"}, {"formula": "Mn3O4", "space_group": "I4_1/amd", "share_of_atoms": 0.241, "formation_energy_eV_per_atom": -2.061}, {"formula": "Mn4Nb2O9", "space_group": "P-3c1", "share_of_atoms": 0.215, "formation_energy_eV_per_atom": -2.533, "structure_is_from": "the Materials Project"}, {"formula": "Mg4Nb2O9", "space_group": "P-3c1", "share_of_atoms": 0.129, "formation_energy_eV_per_atom": -3.09, "structure_is_from": "the Materials Project"}], "energy_above_that_mixture_meV_per_atom": 71}, "structure": {"cell": {"a": 5.22, "c": 14.438}, "sites": [["Mg", "1a", 0, 0, 0.0011], ["Mn", "1a", 0, 0, 0.2089], ["Mn", "1a", 0, 0, 0.6962], ["Mn", "1b", "1/3", "2/3", 0.1624], ["Mn", "1b", "1/3", "2/3", 0.3709], ["Mn", "1b", "1/3", "2/3", 0.6741], ["Mn", "1b", "1/3", "2/3", 0.8871], ["Nb", "1c", "2/3", "1/3", 0.0438], ["Nb", "1c", "2/3", "1/3", 0.338], ["Nb", "1c", "2/3", "1/3", 0.5506], ["Nb", "1c", "2/3", "1/3", 0.833], ["O", "3d", 0.0044, 0.6483, 0.7791], ["O", "3d", 0.0273, 0.3773, 0.2794], ["O", "3d", 0.3219, 0.2949, 0.1052], ["O", "3d", 0.3464, 0.0283, 0.6093], ["O", "3d", 0.3747, 0.0543, 0.9441], ["O", "3d", 0.422, 0.4076, 0.4318]], "relaxed_in": "r²SCAN+U (U = 1.7 eV on Mn)", "before_relaxation": {"source": "a calculated one from the Materials Project", "space_group": "P3", "cell": {"a": 5.319, "c": 14.523}, "sites": [["Mg", "1a", 0, 0, 0], ["Mn", "1a", 0, 0, 0.2109], ["Mn", "1a", 0, 0, 0.6956], ["Mn", "1b", "1/3", "2/3", 0.1663], ["Mn", "1b", "1/3", "2/3", 0.3754], ["Mn", "1b", "1/3", "2/3", 0.674], ["Mn", "1b", "1/3", "2/3", 0.8867], ["Nb", "1c", "2/3", "1/3", 0.0456], ["Nb", "1c", "2/3", "1/3", 0.3386], ["Nb", "1c", "2/3", "1/3", 0.5506], ["Nb", "1c", "2/3", "1/3", 0.8327], ["O", "3d", 0.0062, 0.65, 0.7779], ["O", "3d", 0.0217, 0.3724, 0.2783], ["O", "3d", 0.321, 0.2959, 0.104], ["O", "3d", 0.3461, 0.027, 0.6122], ["O", "3d", 0.3755, 0.0543, 0.9424], ["O", "3d", 0.4266, 0.4016, 0.436]]}}, "notes_on_the_results": {"notes": ["Through its 6 O, Mg shares a face with 1 Mn, edges with 3 Nb, and corners with 6 Mn and 3 Nb. Through its 6 O, each Mn shares faces with 0 to 1 Mg and 0 to 1 Mn, edges with 0 to 3 Mn and 0 to 3 Nb, and corners with 0 to 3 Mg, 0 to 3 Mn (Mn–O–Mn 131°) and 3 to 6 Nb. Through its 6 O, each Nb shares a face with 1 Nb, edges with 0 to 3 Mg and 0 to 3 Mn, and corners with 0 to 3 Mg and 6 to 9 Mn.", "No other structure of this formula was found to lie lower.", "The magnetic order is undecided, since the lowest states are too close to rank with confidence.", "Occupations of the d shells' natural orbitals, out of 1 for each spin, with U = 1.7 eV on Mn: Mn1, majority 0.99 × 3, 0.98 × 2 and minority 0.09 × 2, 0.03 × 3; Mn2, majority 0.99 × 3, 0.97 × 2 and minority 0.09 × 2, 0.03 × 3; Mn3, majority 0.99 × 3, 0.98 × 2 and minority 0.09 × 2, 0.04, 0.03 × 2; Mn4, majority 0.99 × 3, 0.49 × 2 and minority 0.30 × 2, 0.14 × 2, 0.12. Other sites are left out.", "The electrons with a U may settle in several states, and this is the lowest that a search found in this cell.", "The band gap runs from the top of the valence bands at K in the majority spin to the bottom of the conduction bands at a point near k = (0.67, −0.33, 0.22) in the other. At their nearest, the two edges' k-points lie 0.10 Å⁻¹ apart. The least direct gap within one spin lies at a point near k = (0.67, −0.33, 0.06). Here k is in the reciprocal axes of the conventional cell."]}, "run_times": {"relaxation_and_ground_state": ["The learned potential PET-OMat, first guess at the structure, which DFT may not use (29 atoms): 12 s on 4 vCPUs (AMD EPYC).", "r²SCAN+U single point, 63 runs (spin-polarised): from 15 s (29 atoms, 75 k-points, light settings) to 99 s (58 atoms, 36 k-points, light settings) on 16 vCPUs (AMD EPYC), summing to 38 min.", "r²SCAN+U single point, 2 runs (29 atoms, 32 k-points, spin-polarised, light settings): 26 to 30 s each on 4 vCPUs (AMD EPYC).", "r²SCAN+U search for the lowest filling of the orbitals, 2 runs (29 atoms, 9 k-points, spin-polarised, light settings): 38 s to 3.4 min each on 4 vCPUs (AMD EPYC).", "r²SCAN+U relaxation, 6 runs (spin-polarised): from 48 s (29 atoms, 75 k-points, 7 steps) to 3.6 min (58 atoms, 30 k-points, 7 steps) on 16 vCPUs (AMD EPYC), summing to 8.4 min.", "r²SCAN+U single point with band energies, 2 runs (29 atoms, 150 k-points, spin-polarised): 37 s (bands at 15 k-points) and 67 s (bands at 72 k-points) on 16 vCPUs (AMD EPYC).", "Together these used 13 vCPU-hours."]}}